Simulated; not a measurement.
{"formula": "Mg2BrCl3", "space_group": "R-3m", "property": "point defect", "of": {"defect": "Br on Cl's site"}, "method": {"name": "r²SCAN+rVV10 supercell at one k-point, searched from several starting structures in PBEsol, corrected for its size, and set against HSE06's band edges", "program": "VASP 6.6.1, with our DFT code for the band edges and the permittivity, and pydefect 0.10.1 for the correction", "known_error": "This sort of defect wasn't checked systematically, but donors' levels deeper than 0.1 eV were 0.4 eV from measured ones on average, and anion vacancies' 0.6 eV, and localised holes were up to 0.8 eV too deep; formation energies were 0.5 eV off for Schottky and Frenkel pairs, nearly all in halides, and a like calculation of neutral oxygen vacancies was 0.8 eV off."}, "notes": ["Charges from +2 to −2 were calculated, in a supercell of 48 atoms whose images lie 10.4 Å apart. There, at one mean-value k-point, away from Γ, VASP relaxed 13 defect structures with PBEsol, and then, with r²SCAN+rVV10, the best at each charge that the defect held. A relaxation stops, often at its first step in the second functional, once it is predicted to gain under 4 meV more in the first or 8 meV in the second, and that gain is counted. One that runs out of steps may have up to 50 meV left. The size correction (after Kumagai and Oba) uses a static permittivity of 3.5 to 6.3 by axis.", "An electron that might trap itself beside it wasn't sought. Only the nearest neighbours are listed, so longer bonds may be left out. HSE06 often makes so wide a gap too narrow, by a few tenths of an eV or, in the widest, by over 2 eV, so levels may lie further from one edge or both than is given, and one just inside the true gap may be missed. The edges' error also passes into the formation energies of charged states, and of those with a shallow or localised carrier.", "The remaining notes are on the crystal's structure and ground state.", "The gap of a halide in r²SCAN+rVV10 is typically 25 to 35% too narrow, by our tests."], "values": {"host_band_gap_eV": 6.52, "stable_charges": [1, 0], "transition_levels": [{"charges": "+1/0", "above_valence_band_eV": 0.8, "below_conduction_band_eV": 5.72, "kind": "hole localised at the defect"}], "formation_energy_with_fermi_level_at_valence_band_top_eV": {"+1": -0.79, "0": 0.0}, "formation_energy_with_fermi_level_in_mid_gap_eV": 0.0, "growth_for_these_energies": {"favours_the_defect": "most", "chemical_potentials_from_elements_at_0_K_eV": {"Br": -1.08, "Cl": -1.86}, "in_equilibrium_with": ["solid MgBr₂ from the Materials Project", "solid MgCl₂ from the Materials Project"]}, "unpaired_electrons": {"+1": 1, "0": 0}, "capture_of_a_carrier": {"charge_before": 1, "captures": "electron", "zero_phonon_line_eV": 5.72, "relaxation_energy_eV": 1.16, "mean_phonon_energy_meV": 26, "huang_rhys_factor": 44.7, "classical_barrier_to_nonradiative_capture_eV": 4.46, "emission_peak_if_radiative_eV": 4.56, "emission_width_at_300_K_eV": 0.6}}, "structure": {"cell": {"a": 7.346, "c": 18.01}, "sites": [["Mg", "3a", 0, 0, 0], ["Mg", "9e", 0.5, 0, 0], ["Br", "6c", 0, 0, 0.2459], ["Cl", "18h", 0.1657, 0.8343, 0.5921]], "relaxed_in": "r²SCAN+rVV10", "starting_structure": "a calculated one from the Alexandria database"}, "ground_state": {"method": "r²SCAN+rVV10", "program": "our DFT code", "energy_above_hull_meV_per_atom": 5, "magnetic_order": "none"}, "notes_on_the_results": {"notes": ["Aligned by the mean electrostatic potential, HSE06's valence-band top lies 0.54 eV below r²SCAN+rVV10's, and its conduction-band bottom 0.04 eV above r²SCAN+rVV10's, whose gap is 5.94 eV with the supercell's settings. Unless it is said below, a deep level stays put while those edges move, so its depth changes by that edge's shift.", "At the level (+1/0) the hole is localised on a pair of Br that were 3.73 Å apart. Its energy is taken from the orbital that it empties, in the distorted cell with that orbital filled, since r²SCAN would spread it out, and moves with the valence-band top from r²SCAN to HSE06.", "At a charge of 0, it has 3 Mg at 2.64 Å, where Cl had 3 Mg at 2.51 Å. At a charge of +1 the defect has the localised hole. It is shared by two Br, which close from 3.73 to 3.16 Å and hold 48% and 45% of its orbital.", "These energies put the crystal 5 meV per atom above its competing phases of other formulas, which is within the functional's error, so it is taken as level with them, which narrows the chemical potentials' range or fixes them.", "At a charge of +1 the defect can capture an electron from the conduction-band bottom, which frees 5.72 eV. The atoms then move, by 5.0 amu^½ Å in mass-weighted distance, and give 1.16 eV to phonons, so the emission peaks at 4.56 eV. Of that relaxation, 0.28 eV is the correction for the cell's size, mostly for the ions' polarisation beyond it. The motion and its forces are only those within the cell. By the forces that set off that motion, the phonons' mean energy is 26 meV, and so the Huang–Rhys factor is 45. That makes the band 0.41 eV wide at half its height in the cold, and 0.60 eV at 300 K. The two states' parabolas cross 4.5 eV up, which is the classical barrier to capture without light. Any error in HSE06's gap passes into these energies. Stiff modes rule the phonons' mean energy, so the Huang–Rhys factor is a lower bound. In our tests in GaN, this method's emission peaks were 0.15 to 0.9 eV too low.", "By this method a hole also traps itself in the perfect crystal, by 0.65 eV, so no more than the rest of its depth binds it to the defect.", "Br₂ and Cl₂ are taken as no richer than at 1000 K and 1 bar, and all else is at 0 K. With the Fermi level less than 0.79 eV above the valence-band top its energy is below zero, so it would form until it had pushed the Fermi level back."]}, "run_times": {"this_property": ["Our DFT code, r²SCAN single point, 2 runs (12 atoms): 6 s (3×3×3 k-mesh) and 7 s (5×5×5 k-mesh) on 4 vCPUs.", "Our DFT code, r²SCAN single point with band energies, 3 runs (12 atoms): from 6 s (3×3×3 k-mesh, bands at 3 k-points) to 8 s (4×4×4 k-mesh, bands at 4 k-points) on 4 vCPUs, summing to 22 s.", "Our DFT code, HSE06 single point (12 atoms, 25 k-points): 17 s on 16 vCPUs (Intel Xeon).", "Our DFT code, r²SCAN DFPT Γ-point phonons, permittivity and Born charges with their ground state (12 atoms, 3×3×3 k-mesh, further k-points of its own for the field's response): 21 s on 16 vCPUs (Intel Xeon).", "pydefect, finite-size charge corrections, 19 runs: 1 to 4 s each on 4 vCPUs, summing to 43 s.", "Its runs, timed or not, include those on the perfect crystal, and any on an element, but not those behind its hull of competing phases."]}}